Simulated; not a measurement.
{"formula": "Ra2YMoO6", "space_group": "Immm", "property": "magnetic ground state among collinear orders", "method": {"name": "r²SCAN+U (U = 2.7 eV on Mo)", "program": "dft", "known_error": "On oxides and halides with a U in our tests, it told rightly whether a magnet has a net moment or is an antiferromagnet in 158 of 184, missed measured ordered moments by 0.3 μB on average, and gave an order to 10 of 11 that really have none."}, "notes": ["The moments are spins alone, and a site's is that within a sphere whose radius is about 0.4 of its atom's shortest bond. That holds only a third to three quarters of a 4d or 5d ion's spin.", "The values with spin–orbit coupling rest on a further run, with no atom moved and the spins started along c. All the others leave it out.", "Nearly all the compounds of Ra from which the hull is built are copies of like elements' compounds, so a missing competing phase is likelier than usual.", "The gap in r²SCAN+U may be too narrow, but a U on Mo or W can also open a gap in a crystal that is really a metal.", "A U can give moments to a compound with one d electron that really has none, as it does the metal SrVO₃, and VO₂, whose ions really pair.", "With a U, an order of the d orbitals can distort a crystal far more than it really does."], "caution": "Some of these results are doubtful; see the notes after them.", "values": {"magnetic_order": "antiferromagnetic", "kind_of_order_is_decided_in_this_method": true, "net_moment_μB_per_formula_unit": 0.0, "site_moments_μB": {"Mo": [0.54, -0.54]}, "with_spin_orbit": {"sizes_of_spin_moments_μB": {"Mo": 0.54}}, "without_it_on_the_same_k_points": {"sizes_of_spin_moments_μB": {"Mo": 0.54}}, "list_of_orders": [{"order": "parallel spins", "energy_meV_per_magnetic_atom": 0}, {"order": "the ground state's order (spins opposed in 1/3 of the Mo–Mo pairs at 5.98 Å)", "energy_meV_per_magnetic_atom": 1.9}, {"order": "spins opposed in half of the Mo–Mo pairs at 5.98 Å", "energy_meV_per_magnetic_atom": 4.3}, {"order": "spins opposed in all of the Mo–Mo pairs at 5.98 Å", "energy_meV_per_magnetic_atom": 5.2}]}, "structure": {"cell": {"a": 5.958, "b": 6.021, "c": 8.546}, "sites": [["Ra", "4i", 0, 0, 0.2508], ["Y", "2b", 0, 0.5, 0.5], ["Mo", "2d", 0.5, 0, 0.5], ["O", "4j", 0.5, 0, 0.2631], ["O", "8n", 0.2306, 0.2648, 0]], "relaxed_in": "r²SCAN+U (U = 2.7 eV on Mo)", "starting_structure": "a guess, made by putting other elements into another crystal's structure, with its cell estimated from like compounds, by learned potentials and a fit to DFT's volumes"}, "ground_state": {"method": "r²SCAN+U", "program": "dft", "energy_above_hull_meV_per_atom": 0}, "notes_on_the_results": {"notes": ["By their coarse meshes of k-points, the list's energies can be several meV off.", "The crystal's relaxation began in space group Fm-3m with 10 atoms in the primitive cell, and didn't keep that symmetry.", "Spins are opposed in all of the Mo–Mo pairs at 5.96 Å and in 2/5 at 6.02 Å. The spins form alternating (101) layers, 4.9 Å apart. In the usual cubic axes of the undistorted crystal, they are (111) layers.", "This is the lowest state found from six collinear starts. The list's distances and energies, per Mo, are from rougher runs with fewer k-points, on the structure relaxed from parallel spins. With the two compared states relaxed and with the full k-points, this state lies 4.5 meV per Mo below parallel spins. The list leaves out further states, from +6.5 up.", "The electrons with a U may settle in several states, and this is the lowest that a search found in this cell. The orbitals with a U have less symmetry than the starting structure, and the atoms were free to follow. A run that starts from free atoms' orbitals, with high parallel spins, ends instead in a metal. That lies 23 meV per atom above the lowest state that a search of the orbitals finds, with both on a starting guess that a learned potential had relaxed and DFT hadn't."]}}